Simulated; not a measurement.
{"subject": "Diffusion of one Mg adatom on Si(111), with one H on each top Si atom", "series": ["Adatoms on Si(111), with one H on each top Si atom, in which the adatom changes"], "substrate": "The cell has H₁₈Si₅₄ and one adatom, in 11.53 × 11.53 Å at 120°, and is 25.5 Å high. The slab was cut from the bulk crystal, with 3 bilayers and an H-capped back. The lowest bilayer and its H are held. Its lattice constants are r²SCAN+rVV10's. The clean slab was relaxed in each semilocal method, also from one random shake, which found nothing lower by over 0.02 eV.", "method": {"r²SCAN+rVV10": "Plane-wave PAW in the DFT code, with a cutoff of 510 eV (the middle of a smooth one), 2 × 2 k-points centred on Γ, Gaussian smearing of 0.01 eV extrapolated to zero, and a dipole correction. Spin is collinear, with a free moment. Each site and saddle is converged to 0.03 eV/Å on DFT's own forces, and each saddle's DFT curvature along its path is negative or nearly zero, unless a doubt says otherwise. Forces had an SCF tolerance of 1e-6 eV an atom, which is looser than the default. Each energy had the default, and the program's search for lower electronic states.", "rev-vdW-DF2": "Converged in the same way in the same cell, with a cutoff of 510 eV. Its points began at r²SCAN+rVV10's, and it had no search of its own for other sites or paths.", "PBEsol": "Converged in the same way in the same cell, with a cutoff of 510 eV. r²SCAN+rVV10's points didn't give its barriers, so it had a search of its own, from those paths.", "HSE06+D3(BJ)": "Single points on r²SCAN+rVV10's structures, at 510 eV, with the search for lower electronic states. D3 has its published weights, under which its coefficients can jump along a path, so the barriers are HSE06's without it. Only each route's highest saddle was repeated.", "search": "The learned potential PET-MAD-S v1.6.0, corrected to this case's 18 r²SCAN+rVV10 points, proposed the structures. From 8 unlike places it found 3 sites and traced 2 paths between sites. Exchange with the surface's atoms isn't covered. Every energy here is DFT's, but which sites a saddle joins, and the stability of each point in other directions, rest on that corrected potential. Two uncorrected potentials also relaxed starts on and between the surface's caps. DFT tried 4 proposals of theirs, which gave no site under the lowest until then. Routes that stop at a minimum beneath the surface weren't sought.", "left_out": "The energies have no zero-point or thermal part, and no spin–orbit coupling. The cell is neutral, and the surface has no defects but those named."}, "known_errors": ["Against 87 measured barriers on flat faces, mostly of metals, r²SCAN+rVV10's median error is 26% (0.08 eV), more often too high than too low, which misses our mark of 20%. Between cases that share an adatom or a substrate and differ by over 0.1 eV, it has the right order in 169 of 186 pairs, with a mean error of 47% of the mean difference. The measurements have errors too, and those of different laboratories sometimes differ severalfold. Only 9 of them aren't on metals (Ge(001), Si(001), TiO2(110), graphene), and there the median error is 31% (0.09 eV), or 26% in PBEsol.", "Against 26 measured adsorption energies of metal atoms, nearly all on metals, r²SCAN+rVV10's median error is 26% (0.53 eV; always guessing the measured median gives 15%), and it binds too strongly in 21. That misses our mark of 10%.", "A harder search from other starts, begun on another potential, was made for 19 random cases of this sort (4 slower ones, on the less symmetric faces above all, had not ended, and may do worse). It changed 1 of 18 barriers by over 0.03 eV (+0.12 eV), and 3 more had a value in only one of the searches. Rearranged structures are only met by chance, and it met one over 0.1 eV below the usual search's lowest in 4 of those cases. In one its lowest site was 0.1 eV (3%) lower.", "Thicker or wider slabs of this sort weren't tried with an adatom."], "meanings": "An adsorption energy is from the clean slab and the free atom, and is negative where the atom binds. A barrier for hopping is the highest saddle on the lowest route that was found from the adatom's lowest site to a copy of it, less that site's energy. A structure counts as rearranged, and not as a site, if an atom of the slab has left its place, or if the adatom lies over 2 Å below where it would touch the slab from above (by covalent radii). Hydrogen isn't counted in that height, and at a site the hydrogens may have turned, and one may have left its atom, by up to 4.2 Å.", "doubts": ["Some of these results are doubtful; see the notes after them."], "energies_eV": {"barrier for hopping, in the easiest direction": {"r²SCAN+rVV10": 0.009, "rev-vdW-DF2": 0.007, "PBEsol": 0.028, "HSE06": 0.004}, "adsorption energy at the search's lowest site, which is only metastable": {"r²SCAN+rVV10": -0.107, "rev-vdW-DF2": -0.142, "PBEsol": -0.123, "HSE06+D3(BJ)": -0.293}, "adsorption energy in a structure with a surface bond to H opened": {"r²SCAN+rVV10": -0.601, "rev-vdW-DF2": -0.404, "PBEsol": -0.454}}, "agreement_between_methods": ["The barrier for hopping spans 0.024 eV among these 4 methods, or 200% of their mean size.", "The adsorption energy spans 0.186 eV among these 4 methods, or 112% of their mean size.", "The adsorption energy in a structure with a surface bond to H opened spans 0.197 eV among these 3 methods, or 41% of their mean size.", "They agree on the sign of each energy that more than one of them gives."], "beyond_DFT": "RPA single points on r²SCAN+rVV10's structures put the easiest hop's saddle +0.00 eV from the site. They take PBEsol's orbitals without spin, a cutoff of 570 eV, a screening cutoff of 300 eV and the same k-mesh, and their convergence in those wasn't tested.", "rates_per_second": {"about": "At 25, 100, 250 and 400 °C, for crossing one copy of that saddle from the site that its barrier counts from, by transition-state theory with no tunnelling or recrossing. The prefactors haven't been checked against measurements, and an error of 0.1 eV in a barrier changes a rate 49-fold at 25 °C and 5.6-fold at 400 °C.", "hopping, in the easiest direction": {"prefactor": "6.2e12, 7.8e12, 1.1e13, 1.4e13 (assumed to be kT/h, so these rates may be tenfold off or more)", "note": "The barrier is under 3 kT from 25 °C in r²SCAN+rVV10, rev-vdW-DF2, PBEsol and HSE06. The motion is then no longer by separate hops, and the rate is only a scale.", "r²SCAN+rVV10": "4.4e12, 5.9e12, 8.9e12, 1.2e13", "rev-vdW-DF2": "4.7e12, 6.3e12, 9.3e12, 1.2e13", "PBEsol": "2.1e12, 3.3e12, 5.9e12, 8.7e12", "HSE06": "5.3e12, 6.9e12, 1.0e13, 1.3e13", "fastest_over_slowest": "2.5, 2.1, 1.7, 1.5"}}, "routes_in_r²SCAN+rVV10": {"barrier for hopping, in the easiest direction": "Routes of this height span the whole plane. On the corrected potential one of them has 4 moves, of 1.0, 1.2, 1.2 and 1.0 Å, and advances by (-3.9, 0.0) Å."}, "sites_and_saddles_in_r²SCAN+rVV10": {"lowest site": {"nearest_neighbours_A": "1 H at 3.31, 1 H at 3.34, 1 H at 3.35", "height_over_the_clean_slab's_outermost_atom_A": 2.48, "most_displaced_atom_of_the_slab": "H, by 0.01 Å", "adatom's_Bader_charge_e": 0.07, "adatom's_Hirshfeld_moment_muB": 0.0, "highest_filled_and_lowest_empty_level_at_the_sampled_k_points_from_the_vacuum_eV": {"r²SCAN+rVV10": [-4.75, -3.67], "HSE06+D3(BJ)": [-4.97, -3.49]}, "atoms_around_the_adatom_A": "Mg 0.00 0.00 0.00; H -1.89 -1.10 -2.48; H 0.03 2.24 -2.48; H 1.96 -1.10 -2.48; Si -1.89 -1.10 -3.98; Si 0.03 2.24 -3.98; Si 1.96 -1.10 -3.98"}, "saddle of the hop": {"energy_over_the_lowest_site_eV": 0.009, "nearest_neighbours_A": "1 H at 3.21, 1 H at 3.29, 1 H at 4.17", "height_over_the_clean_slab's_outermost_atom_A": 2.61, "most_displaced_atom_of_the_slab": "H, by 0.01 Å", "adatom's_Bader_charge_e": 0.06, "adatom's_Hirshfeld_moment_muB": 0.0, "highest_filled_and_lowest_empty_level_at_the_sampled_k_points_from_the_vacuum_eV": {"r²SCAN+rVV10": [-4.75, -3.67], "HSE06+D3(BJ)": [-4.98, -3.49]}, "adatom's_rough_share_of_the_motion_along_the_path": 0.94, "atoms_around_the_adatom_A": "Mg 0.00 0.00 0.00; H -1.00 1.57 -2.62; H 0.93 -1.77 -2.62; H 2.85 1.57 -2.61; H -2.91 -1.76 -2.61; Si -1.00 1.57 -4.12"}, "structure with a surface bond to H opened": {"found": "Apart from the search, by a relaxation that began with the atom inside such a bond. Here one Si–H bond has gone from 1.50 to 4.28 Å, with that H 1.70 Å from the adatom. Any other method relaxed this structure.", "nearest_neighbours_A": "1 H at 1.70, 1 Si at 2.58", "height_over_the_clean_slab's_outermost_atom_A": 1.13, "most_displaced_atom_of_the_slab": "H, by 2.91 Å, with its neighbours 1 Mg at 1.70 Å", "adatom's_Hirshfeld_moment_muB": 0.0, "atoms_around_the_adatom_A": "Mg 0.00 0.00 0.00; H 0.31 0.20 1.66; Si -0.41 -0.25 -2.53; H 1.49 3.02 -1.14; H 3.38 -0.25 -1.14; Si 1.48 0.84 -3.41; H -2.32 3.06 -1.13; H 1.51 -3.57 -1.13; Si -2.31 0.84 -3.38; Si -0.41 -2.45 -3.38"}}, "in_the_other_searches": {"PBEsol": {"lowest site": {"nearest_neighbours_A": "2 H at 2.84, 1 H at 2.85, 3 Si at 3.97", "size_of_the_adatom's_moment_muB": 0.0}, "saddle of the easiest hop": {"nearest_neighbours_A": "1 H at 2.84, 1 H at 2.88, 1 H at 3.89, 1 H at 4.00", "size_of_the_adatom's_moment_muB": 0.0}}}, "clean_surface": {"band_edges_on_a_Γ_centred_3x3_mesh_from_the_vacuum_eV": {"r²SCAN+rVV10": [-4.92, -3.63], "HSE06+D3(BJ)": [-5.15, -3.44]}, "the_same_at_the_k_points_of_the_adatom's_runs,_which_can_miss_the_edges": {"r²SCAN+rVV10": [-4.92, -3.63], "HSE06+D3(BJ)": [-5.15, -3.44]}}, "free_atom": {"moment_muB": {"r²SCAN+rVV10": 0.0, "rev-vdW-DF2": 0.0, "PBEsol": 0.0, "HSE06+D3(BJ)": 0.0}}, "notes_on_the_results": {"doubts": ["The search's lowest site opens no bond of the surface's caps. A separate start, with the atom inside one of the surface's bonds to H, ended with one Si–H bond open, 0.49 eV lower in r²SCAN+rVV10. So any barriers are those of a metastable adatom, and the barrier to that reaction wasn't calculated."]}, "run_times": ["r²SCAN+rVV10 relaxation of a clean slab (72 atoms): 49 s on 16 vCPUs (AMD EPYC).", "search for sites and paths on the learned potential PET-MAD-S v1.6.0 (73 atoms): 133 s on 8 vCPUs (AMD EPYC).", "r²SCAN+rVV10 single points that steer the search in the DFT code, 10 runs (73 atoms): 46 to 255 s each on 16 vCPUs (Intel Xeon).", "search for sites and paths on the learned potential PET-MAD-S v1.6.0, corrected to the DFT points so far, 5 runs (73 atoms): 103 to 323 s each on 8 vCPUs (AMD EPYC).", "r²SCAN+rVV10 points that settle a minimum, and its search for lower states, in the DFT code, 6 runs (73 atoms): 182 to 694 s each on 16 vCPUs (AMD EPYC, Intel Xeon).", "r²SCAN+rVV10 points that settle a saddle, and its search for lower states, in the DFT code (73 atoms): 273 s on 16 vCPUs (Intel Xeon).", "search for sites between the caps, on the learned potential PET-MAD-S v1.6.0 (73 atoms): 79 s on 16 vCPUs (AMD EPYC).", "search for sites between the caps, on the learned potential PET-OMat-S v1.0.0 (73 atoms): 48 s on 16 vCPUs (AMD EPYC).", "r²SCAN+rVV10 single point of a clean slab, with the search for lower states, in the DFT code (72 atoms): 60 s on 16 vCPUs (AMD EPYC).", "r²SCAN+rVV10 states of a free atom in the DFT code (1 atoms): 47 s on 8 vCPUs (AMD EPYC).", "r²SCAN+rVV10 single point of a clean slab, for its band edges, in the DFT code (72 atoms): 6 s on one H200.", "r²SCAN+rVV10 points that settle a minimum, and its search for lower states, in the DFT code (73 atoms): 28 s on one H100.", "rev-vdW-DF2 relaxation of a clean slab, 2 runs (72 atoms): 23 to 64 s each on 16 vCPUs (AMD EPYC).", "rev-vdW-DF2 points that settle a minimum, and its search for lower states, in the DFT code (73 atoms): 49 s on one H100.", "PBEsol relaxation of a clean slab, 2 runs (72 atoms): 12 to 44 s each on 16 vCPUs (AMD EPYC).", "PBEsol points that settle a minimum, and its search for lower states, in the DFT code (73 atoms): 37 s on one H100.", "r²SCAN+rVV10 single points for the adatom's vibrations in the DFT code, 2 runs (73 atoms): 83 s each on 16 vCPUs (AMD EPYC, Intel Xeon).", "rev-vdW-DF2 single point of a clean slab, with the search for lower states, in the DFT code (72 atoms): 39 s on 16 vCPUs (AMD EPYC).", "rev-vdW-DF2 states of a free atom in the DFT code (1 atoms): 17 s on 8 vCPUs (AMD EPYC).", "rev-vdW-DF2 points that settle a minimum, and its search for lower states, in the DFT code, 3 runs (73 atoms): 97 to 357 s each on 16 vCPUs (Intel Xeon).", "rev-vdW-DF2 points that settle a saddle, and its search for lower states, in the DFT code (73 atoms): 183 s on 16 vCPUs (Intel Xeon).", "PBEsol single point of a clean slab, with the search for lower states, in the DFT code (72 atoms): 54 s on 16 vCPUs (AMD EPYC).", "PBEsol states of a free atom in the DFT code (1 atoms): 8 s on 8 vCPUs (AMD EPYC).", "PBEsol points that settle a minimum, and its search for lower states, in the DFT code, 4 runs (73 atoms): 122 to 198 s each on 16 vCPUs (AMD EPYC, Intel Xeon).", "PBEsol points that settle a saddle, and its search for lower states, in the DFT code (73 atoms): 218 s on 16 vCPUs (Intel Xeon).", "PBEsol single points that steer the search in the DFT code, 3 runs (73 atoms): 29 to 104 s each on 16 vCPUs (AMD EPYC, Intel Xeon).", "HSE06+D3(BJ) single point of a clean slab, with the search for lower states, in the DFT code (72 atoms): 23 s on one H100.", "HSE06+D3(BJ) states of a free atom in the DFT code (1 atoms): 50 s on 8 vCPUs (AMD EPYC 9755).", "HSE06+D3(BJ) single point of a clean slab, for its band edges, in the DFT code (72 atoms): 10 s on one H100.", "HSE06+D3(BJ) single points, with the search for lower states, in the DFT code (73 atoms): 32 s on one H100.", "RPA single points on PBEsol's orbitals in the DFT code (73 atoms): 3,751 s on one H100."]}